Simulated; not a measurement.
{"formula": "Ag2TaF8", "space_group": "C2/m", "property": "phonon spectrum", "method": {"name": "harmonic phonons by finite displacements in r²SCAN+rVV10", "program": "Our DFT code for the forces and phonopy 4.13 for the interpolation, with our own scripts for the force constants and sums", "known_error": "In our tests of r²SCAN, 11 of 136 crystals with a measured structure had an imaginary mode, and in 7 crystals whose lowest mode was at 20i to 73i cm⁻¹, VASP's lay within 9 cm⁻¹ of it."}, "notes": ["The force constants are from frozen waves at 6 distinct wavevectors, on a superlattice that is at least 8 Å across. The softest waves were calculated again with more k-points.", "The electrons are smeared by 0.15 eV, which weakens any anomaly that comes from the Fermi surface.", "The zone's boundary is listed only where a wave doubles the cell.", "The k-points can move a metal's low modes far: in our tests a denser mesh raised one by half in one metal, and made a large imaginary one real in another.", "The spectrum is that of this magnetic state, and weak moments that the real metal lacks could hide an instability.", "The dispersion's lines are in the reciprocal axes of the conventional cell, and run from Γ up to the wave that doubles the primitive cell. A point with * is interpolated, which is least sure for the lowest branches, and can make a real mode imaginary. On a superlattice under 10 Å across, a low mode with * can be off by half or more, as one was in our test of HfVGe.", "A negative frequency is an imaginary one.", "Wavevectors q are in the reciprocal axes of the conventional cell.", "The values leave out spin–orbit coupling.", "The remaining notes are on the crystal's structure and ground state.", "Without a U, r²SCAN+rVV10 can turn an insulating oxide or halide with moments into a metal.", "r²SCAN+rVV10 can give a metal moments that are too large, or that the real one lacks, and can choose the wrong order."], "caution": "Some of these results are doubtful; see the notes after them.", "structure": {"cell": {"a": 9.529, "b": 7.672, "c": 4.452, "beta": 104.98}, "sites": [["Ag", "4i", 0.3638, 0, 0.6791], ["Ta", "2a", 0, 0, 0], ["F", "4i", 0.1257, 0, 0.7311], ["F", "4i", 0.3922, 0, 0.1993], ["F", "8j", 0.1191, 0.1776, 0.2368]], "relaxed_in": "r²SCAN+rVV10", "starting_structure": "a calculated one from the Alexandria database"}, "values": {"has_imaginary_modes": true, "most_imaginary_frequency_cm-1": -61, "most_imaginary_at": "q = (0, 0, 1/2)", "highest_frequency_cm-1": 699, "optical_frequencies_at_gamma_cm-1": [33, 42, 68, 83, 90, 94, 103, 139, 139, 148, 154, 165, 175, 188, 200, 224, 233, 242, 254, 271, 294, 321, 326, 349, 544, 556, 579, 580, 580, 697], "frequencies_at_zone_boundary_cm-1": {"q = (0, 0, 1/2)": [-61, 16, 35, 59, 70, 72, 90, 98, 101, 105, 111, 122, 132, 137, 145, 158, 162, 165, 169, 204, 217, 247, 267, 272, 286, 294, 300, 553, 567, 571, 586, 596, 697], "q = (1/2, 1/2, 1/2)": [-55, 32, 50, 52, 66, 79, 87, 93, 101, 108, 111, 118, 120, 134, 134, 157, 164, 164, 176, 209, 242, 249, 250, 262, 293, 296, 297, 554, 559, 572, 589, 596, 696], "q = (1, 0, 1/2)": [-53, -28, 33, 59, 72, 73, 92, 101, 103, 106, 111, 115, 128, 131, 149, 158, 158, 165, 178, 211, 224, 254, 267, 271, 281, 291, 298, 552, 556, 580, 582, 600, 694], "q = (1, 0, 0)": [6, 15, 28, 33, 34, 68, 83, 100, 101, 109, 134, 141, 142, 159, 169, 176, 199, 203, 226, 235, 251, 254, 270, 284, 322, 329, 345, 543, 569, 580, 586, 606, 694], "q = (1/2, 1/2, 0)": [27, 27, 50, 60, 61, 66, 74, 76, 80, 111, 119, 132, 149, 162, 164, 174, 198, 205, 217, 227, 252, 256, 284, 286, 317, 331, 344, 545, 562, 574, 584, 599, 696]}, "dispersion_cm-1": {"(ζ, 0, 0)": {"ζ = 0": [0, 0, 0, 33, 42, 68, 83, 90, 94, 103, 139, 139, 148, 154, 165, 175, 188, 200, 224, 233, 242, 254, 271, 294, 321, 326, 349, 544, 556, 579, 580, 580, 697], "ζ = 1/2*": [18, 22, 33, 33, 54, 64, 69, 96, 98, 116, 121, 132, 148, 157, 158, 176, 196, 202, 224, 224, 254, 257, 280, 289, 317, 331, 344, 545, 562, 580, 580, 594, 697], "ζ = 1": [6, 15, 28, 33, 34, 68, 83, 100, 101, 109, 134, 141, 142, 159, 169, 176, 199, 203, 226, 235, 251, 254, 270, 284, 322, 329, 345, 543, 569, 580, 586, 606, 694]}, "(0, ζ, 0)": {"ζ = 0": [0, 0, 0, 33, 42, 68, 83, 90, 94, 103, 139, 139, 148, 154, 165, 175, 188, 200, 224, 233, 242, 254, 271, 294, 321, 326, 349, 544, 556, 579, 580, 580, 697], "ζ = 1/2*": [-13, 21, 27, 60, 62, 71, 77, 77, 88, 105, 137, 137, 143, 167, 170, 174, 198, 202, 219, 232, 249, 252, 270, 290, 321, 328, 347, 547, 568, 569, 583, 597, 696], "ζ = 1": [6, 15, 28, 33, 34, 68, 83, 100, 101, 109, 134, 141, 142, 159, 169, 176, 199, 203, 226, 235, 251, 254, 270, 284, 322, 329, 345, 543, 569, 580, 586, 606, 694]}, "(0, 0, ζ)": {"ζ = 0": [0, 0, 0, 33, 42, 68, 83, 90, 94, 103, 139, 139, 148, 154, 165, 175, 188, 200, 224, 233, 242, 254, 271, 294, 321, 326, 349, 544, 556, 579, 580, 580, 697], "ζ = 1/4*": [-27, 20, 42, 47, 61, 70, 88, 89, 93, 114, 121, 128, 137, 148, 154, 171, 180, 196, 221, 237, 237, 251, 271, 277, 280, 295, 321, 554, 560, 577, 578, 585, 698], "ζ = 1/2": [-61, 16, 35, 59, 70, 72, 90, 98, 101, 105, 111, 122, 132, 137, 145, 158, 162, 165, 169, 204, 217, 247, 267, 272, 286, 294, 300, 553, 567, 571, 586, 596, 697]}}, "density_of_states": {"bin_width_cm-1": 40, "percent_of_modes": [5, 12, 13, 12, 10, 7, 10, 8, 2, 0, 0, 0, 0, 4, 11, 1, 0, 3], "percent_imaginary": 2.7}, "mean_frequency_cm-1": null, "zero_point_energy_meV_per_atom": null, "vibrational_entropy_J_per_K_mol_atoms": null, "isochoric_heat_capacity_J_per_K_mol_atoms": null}, "ground_state": {"method": "r²SCAN+rVV10", "program": "our DFT code", "energy_above_hull_meV_per_atom": 41, "magnetic_order": "ferromagnetic", "kind_of_order_is_decided_in_this_method": false}, "notes_on_the_results": {"notes": ["There are imaginary modes at 3 of the 6 wavevectors that were calculated. The lowest calculated mode is 61i cm⁻¹ at q = (0, 0, 1/2). It has 100% of its kinetic energy on F. F moves furthest. So in r²SCAN the crystal would distort at 0 K, but that functional can invent such a mode in a magnetic metal. In our test it gave a stable ferromagnet (hcp Co) a mode of about 250i cm⁻¹ in two codes, where PBEsol has a real one at 266 cm⁻¹.", "The sums over the modes don't count as values, since they need every mode to be real. With every imaginary mode, which is 2.7% of all, taken as a real one of the same size, the sums over the zone give a mean frequency of 237 cm⁻¹, a zero-point energy of 44.2 meV per atom, and at 298 K an entropy of 32.1 and a heat capacity of 21.6 J/(K·mol of atoms). The lowest gap in the spectrum runs from 349 to 543 cm⁻¹.", "It's calculated as a metal, without LO–TO splitting, so if the real crystal has a gap, the top of each band of modes may be too low.", "The forces are those of its calculated ferromagnetic order at 0 K.", "The remaining notes are on the crystal's structure and ground state.", "The magnetic order is undecided, since the lowest states are too close to rank with confidence.", "The ground state's Fermi level lies about 0.5 eV below a gap of about 2.8 eV, with 1 hole between them for every 11 atoms."]}, "run_times": {"this_property": ["Our DFT code, r²SCAN+rVV10 single point, 122 runs (spin-polarised): from 20 s (11 atoms, 480 k-points) to 3.1 min (22 atoms, 560 k-points) on 16 vCPUs (AMD EPYC), summing to 2.6 h.", "phonopy, phonon spectrum and thermal properties from given force constants (11 atoms): 2 s on 4 vCPUs (AMD EPYC).", "phonopy, phonon density of states from given force constants (11 atoms): 2 s on 4 vCPUs (AMD EPYC).", "phonopy, phonon dispersion from given force constants (11 atoms): 2 s on 4 vCPUs (AMD EPYC).", "Together these used 42 vCPU-hours."]}}